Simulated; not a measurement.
{"material": "amorphous Si₇₄Zr₂₁Al₅ oxide", "family": "silicate glasses and oxynitrides", "design": {"base": "Si", "second": "Zr", "second_percent": 21, "third": "Al", "third_percent": 5, "fourth": null, "fourth_percent": 0, "nitrogen": 0}, "nominal_atomic_percent": {"Al": 1.68, "O": 66.39, "Si": 24.87, "Zr": 7.06}, "method": "The learned potential PET-MAD-S 1.6 cooled 6 melts of about 101 atoms (starting temperature 3800 to 4500 K) at 83 to 99 K/ps, with its pressure corrected to DFT's, to 45% of their starting temperature, and then to 300 K in a few ps. r²SCAN+rVV10 then relaxed each glass's atoms and volume at 0 K. Springs kept the hot anions from pairing. So fast a quench leaves more disorder than a real glass has, and the composition may really crystallise or unmix. VASP then calculated the cells in r²SCAN+rVV10 at one k-point, without spin. A cell counts as relaxed if no force is over 0.15 eV/Å. A learned potential proposes how the ions follow a strain or a field, and directions in which it slides are pinned. That can leave one cell's modulus a fifth too high. The moduli are Voigt's averages, an upper bound. Neighbours are counted within 1.32 times the cation's usual distance to its three nearest anions, and their means are over the cations. The mean bond length averages each kind of bond's median. The formation energy is from the elements' crystals and molecules, whose runs had their own cutoff and k-meshes, with no correction. The electrons' responses are plain r²SCAN's. The spectrum is of independent electrons on a finer mesh, with the empty bands raised by HSE06's shift. Tauc's line is fitted where α is 30,000 to 200,000 per cm, and no gap is given where it ends well below the cells' lowest transitions. The index is at 633 nm, from ε∞ in a finite field, with that spectrum's dispersion.", "check_against_measurements": {"summary": "Against measurements on dense films and bulk glasses of oxides and oxynitrides, this method's mean error, and its root-mean-square error in a change, were: density 1% low and 5% (45 cases); Young's modulus 18% low and 21% (29 cases); index 1% high and 3% (34 cases); dielectric constant κ 3% low and 37% (76 cases); Tauc gap 13% low and 23% (31 cases, and 1 with no value). Over amorphous materials of all sorts, they were 1% high and 2% for 50 bond lengths, and 1% high and 13% for 53 coordination numbers. No formation energy or thermal conductivity was compared.", "properties": {"density": {"bar": "met", "least_change_taken_as_resolved": "12%"}, "Young's modulus": {"bar": "missed, with an error in a change of 21% (23% among films), against a bar of 11% and 64% for predicting no change", "least_change_taken_as_resolved": "26%"}, "refractive index": {"bar": "missed, with an error in a change of 4.1% among films, against a bar of 3.5% and 19% for predicting no change", "least_change_taken_as_resolved": "7%"}, "dielectric constant κ": {"bar": "missed, with an error in a change of 37% (45% among films), against a bar of 15% and 90% for predicting no change", "least_change_taken_as_resolved": "57%"}, "Tauc gap": {"bar": "missed, with an error in a change of 23%, against a bar of 9% and 39% for predicting no change", "least_change_taken_as_resolved": "26%"}, "mean bond length": {"bar": "missed, with an error in a change of 2.7% among films, against a bar of 2% and 22% for predicting no change", "least_change_taken_as_resolved": "4%"}, "mean coordination number": {"bar": "missed, with an error in a change of 13% (15% among films), against a bar of 10% and 69% for predicting no change", "least_change_taken_as_resolved": "17%"}}}, "density_g_per_cm3": {"mean": 2.86, "standard_error": 0.056, "cells": 6}, "youngs_modulus_gpa": {"mean": 73.943, "standard_error": 5.8, "cells": 6}, "refractive_index": {"mean": 1.62, "standard_error": 0.008, "cells": 4}, "static_dielectric_constant": {"mean": 6.016, "standard_error": 0.232, "cells": 4}, "tauc_gap_ev": {"mean": 5.956, "standard_error": 0.123, "cells": 4}, "mean_coordination": {"mean": 4.286, "standard_error": 0.026, "cells": 6}, "mean_bond_length_angstrom": {"mean": 1.736, "standard_error": 0.007, "cells": 6}, "formation_energy_ev_per_atom": {"mean": -3.097, "standard_error": 0.006, "cells": 6}, "reuss_lower_bound_on_youngs_modulus_gpa": 66.949, "neighbours": {"Al": {"O": {"number": 4.1, "median_distance_angstrom": 1.745}}, "O": {"Al": {"number": 0.102, "median_distance_angstrom": 1.745}, "Si": {"number": 1.499, "median_distance_angstrom": 1.622}, "Zr": {"number": 0.569, "median_distance_angstrom": 2.035}}, "Si": {"O": {"number": 4.007, "median_distance_angstrom": 1.622}}, "Zr": {"O": {"number": 5.302, "median_distance_angstrom": 2.035}}}, "spectrum": {"note": "Near and below the gap it includes the defect states that so fast a quench leaves.", "photon_energy_ev": [5.0, 5.5, 6.0, 6.5, 7.0, 7.5, 8.0, 8.5, 9.0], "epsilon_2": [0.0, 0.0, 0.047, 0.209, 0.672, 1.219, 1.368, 1.396, 1.493]}, "notes_on_the_results": {"remarks": ["HSE06's highest filled and lowest empty levels at Γ, which may be a defect's, lie 5.76, 5.50, 5.83, 5.93 eV apart in the cells. It puts the six levels on each side of the gap 1.22 eV further apart, on average, than r²SCAN does.", "Tauc's line is fitted to the cells' mean r²SCAN spectrum of independent electrons, raised by that much, where α is 30,000 to 200,000 cm⁻¹. α first reaches 10,000 cm⁻¹ at 6.10 eV and 100,000 cm⁻¹ at 6.95 eV.", "The cells' own indices are 1.615, 1.644, 1.604, 1.617, and those cells' mean density is 2.908 g/cm³."]}, "run_times": ["melt and quench on the learned potential PET-MAD-S 1.6 (with VASP's single points, to correct its pressure), 6 runs (99 to 101 atoms): 2,948 to 5,961 s each on 4 vCPUs (AMD EPYC, Intel Xeon).", "r²SCAN+rVV10 relaxation in VASP, 6 runs (99 to 101 atoms): 197 to 680 s each on 16 vCPUs (AMD EPYC, Intel Xeon).", "r²SCAN response to a field in VASP, 4 runs (101 atoms): 1,303 to 1,654 s each on 16 vCPUs (AMD EPYC).", "r²SCAN+rVV10 force constants in VASP, 4 runs (101 atoms): 599 to 867 s each on 16 vCPUs (AMD EPYC).", "r²SCAN+rVV10 elastic constants in VASP, 6 runs (99 to 101 atoms): 621 to 1,142 s each on 16 vCPUs (AMD EPYC, Intel Xeon).", "HSE06 levels in VASP, 4 runs (101 atoms): 150 to 219 s each on 16 vCPUs (AMD EPYC, Intel Xeon).", "r²SCAN optical spectrum in VASP, 4 runs (101 atoms): 652 to 1,041 s each on 16 vCPUs (AMD EPYC)."]}